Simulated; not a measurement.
{"formula": "Ni2SeS", "space_group": "Cmm2", "property": "electric field gradients and quadrupole couplings", "method": {"name": "r²SCAN", "program": "our DFT code", "known_error": "In our tests on 74 crystals, 83 quadrupole couplings of various elements lay typically 10% from the measured ones, and within 25% four times in five, though small ones can be far off."}, "notes": ["The gradients are for atoms at rest. Vzz is the tensor's principal value of largest size. A coupling is the size of eQVzz/h, for the isotope's tabulated quadrupole moment Q (Stone, IAEA, INDC(NDS)-0833, 2021). A site's number counts its element's sites in the structure's order."], "caution": "Some of these results are doubtful; see the notes after them.", "values": {"sites": {"Ni1": {"Vzz_1e21_V_per_m2": 0.78, "asymmetry": 0.56, "isotope": "61Ni", "quadrupole_coupling_size_MHz": 3.07, "highest_NQR_line_MHz": 1.62}, "Ni2": {"Vzz_1e21_V_per_m2": -1.61, "asymmetry": 0.45, "isotope": "61Ni", "quadrupole_coupling_size_MHz": 6.33, "highest_NQR_line_MHz": 3.27}, "Ni3": {"Vzz_1e21_V_per_m2": -1.65, "asymmetry": 0.12, "isotope": "61Ni", "quadrupole_coupling_size_MHz": 6.46, "highest_NQR_line_MHz": 3.24}, "Se": {"Vzz_1e21_V_per_m2": 5.93, "asymmetry": 0.07}, "S": {"Vzz_1e21_V_per_m2": 2.89, "asymmetry": 0.07, "Vzz_axis": "towards a neighbouring Ni", "isotope": "33S", "quadrupole_coupling_size_MHz": 4.84, "highest_NQR_line_MHz": 2.42}}}, "structure": {"cell": {"a": 7.246, "b": 7.423, "c": 5.175}, "sites": [["Ni", "2a", 0, 0, 0], ["Ni", "2a", 0, 0, 0.4963], ["Ni", "4c", 0.25, 0.25, 0.0201], ["Se", "4d", 0.2665, 0, 0.748], ["S", "4e", 0, 0.2383, 0.2512]], "relaxed_in": "r²SCAN", "starting_structure": "a calculated one from the Open Quantum Materials Database"}, "ground_state": {"method": "r²SCAN", "program": "our DFT code", "energy_above_hull_meV_per_atom": 91, "magnetic_order": "none"}, "notes_on_the_results": {"notes": ["Among the atoms of S, Vzz lies along 2 different directions.", "By Löwdin's projections, S's p orbital along the axis of Vzz holds 1.50 electrons, and the two across it 1.55 each on average. These counts move charge from anions to cations, so they compare only between sites with like neighbours, and to about 0.03 electron. In our tests an imbalance of under 0.2 electron followed the gradient poorly.", "The gradient at Ni1, Ni2 and Ni3 is less sure than the known error says. In our repeats of gradients over 0.3 × 10²¹ V/m² that passed our other checks, our DFT code's and VASP's sizes differed by over a quarter at 17 of 48 sites of Ni and 12 of 44 of Ir, against 4% of all others.", "At Ni1, Ni2, Ni3 and Se, a coarser mesh of k-points may change the gradient by up to a quarter, or by 0.04 × 10²¹ V/m² where it is small."]}, "run_times": {"this_property": ["Our DFT code, r²SCAN single point with electric field gradients, 2 runs (8 atoms): 26 s (1,296 k-points) and 34 s (2,816 k-points) on 16 vCPUs (AMD EPYC).", "Our DFT code, r²SCAN single point (8 atoms, 640 k-points, spin-polarised): 4.9 min on 16 vCPUs (AMD EPYC).", "Together these used 94 vCPU-minutes."]}}